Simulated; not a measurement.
{"formula": "SrCrF4", "space_group": "C2/c", "property": "electric field gradients and quadrupole couplings", "method": {"name": "r²SCAN+U (U = 1 eV on Cr)", "program": "dft", "known_error": "In our tests on 74 crystals, none a known magnet or with a U, 83 quadrupole couplings lay typically 10% from the measured ones, but small ones can be far off, and in four salts with nearly degenerate d orbitals Fe's Mössbauer splittings were mostly 1.6 to 3 times too large."}, "notes": ["The gradients are for atoms at rest. Vzz is the tensor's principal value of largest size. A coupling is the size of eQVzz/h, for the isotope's tabulated quadrupole moment Q (Stone, IAEA, INDC(NDS)-0833, 2021). A site's number counts its element's sites in the structure's order.", "The gradients are those of the magnetic state, whose order, uneven filling of the orbitals or slight distortion can give a site a gradient or an asymmetry that the structure's symmetry forbids. Where it makes a site's atoms differ, the largest is given. An NQR line leaves out the hyperfine field of that order, which would split it.", "The remaining notes are on the crystal's structure and ground state.", "In our tests on five chlorides and bromides, the gap in r²SCAN with a U was up to 1.5 eV too narrow. We have tested no fluoride, whose gap may be several eV too narrow.", "r²SCAN+U can choose the wrong magnetic order, or give one to a crystal that really has none."], "caution": "The crystal's structure or ground state is in some doubt; see the notes after the results.", "structure": {"cell": {"a": 7.171, "b": 11.205, "c": 5.627, "beta": 128.79}, "sites": [["Sr", "4e", 0, 0.1271, 0.25], ["Cr", "4e", 0, 0.6159, 0.25], ["F", "8f", 0.1674, 0.265, 0.6842], ["F", "8f", 0.2293, 0.4989, 0.2903]], "relaxed_in": "r²SCAN+U (U = 1 eV on Cr)", "starting_structure": "a calculated one from the Alexandria database"}, "values": {"sites": {"Sr": {"Vzz_1e21_V_per_m2": -1.66, "asymmetry": 0.47, "isotope": "87Sr", "quadrupole_coupling_size_MHz": 12.2, "highest_NQR_line_MHz": 2.0}, "Cr": {"Vzz_1e21_V_per_m2": 1.99, "asymmetry": 0.58, "Vzz_axis": "along b", "isotope": "53Cr", "quadrupole_coupling_size_MHz": 7.21, "highest_NQR_line_MHz": 3.8}, "F1": {"Vzz_1e21_V_per_m2": 5.32, "asymmetry": 0.08}, "F2": {"Vzz_1e21_V_per_m2": 4.76, "asymmetry": 0.21}}}, "ground_state": {"method": "r²SCAN+U", "program": "dft", "energy_above_hull_meV_per_atom": 37, "magnetic_order": "ferromagnetic"}, "notes_on_the_results": {"notes": ["By Löwdin's projections, Cr's d orbitals hold 4.39 electrons, and dxy + dx²−y² − (dxz + dyz)/2 − dz² is +0.34, with z along the axis of Vzz. These counts move charge from anions to cations, so they compare only between sites with like neighbours, and to about 0.03 electron. A positive imbalance makes Vzz more positive, but uneven p orbitals, which aren't counted, often outweigh it.", "The remaining notes are on the crystal's structure and ground state.", "The crystal lies 37 meV per atom above another structure of this formula, a measured one (COD 1534091) in space group I4/mcm.", "The lowest calculated mixture of competing phases rests on the fitted energy of Cr, with which that metal's compounds are usually off by 0.1 eV for each of its atoms, and seldom by over 0.3. Alloys and other metal-rich compounds of Cr are left out in r²SCAN+U, and one of them might lower the mixture.", "The electrons with a U may settle in several states, and this is the lowest that a search found in this cell."]}, "run_times": {"this_property": ["r²SCAN+U single point with electric field gradients (12 atoms, 256 k-points, spin-polarised): 26 s on 16 vCPUs (Intel Xeon).", "r²SCAN+U single point (12 atoms, 256 k-points, spin-polarised): 32 s on 16 vCPUs (Intel Xeon).", "Together these used 15 vCPU-minutes."]}}